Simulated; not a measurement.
{"formula": "CuVS2", "space_group": "P6_3/mmc", "property": "refractive index and optical absorption", "method": {"name": "r²SCAN by independent particles, moved to HSE06's gap, without excitons, local fields, phonons or spin–orbit coupling", "program": "dft", "known_error": "We have no test on magnets, and in our tests on 54 other crystals with direct gaps over 1.2 eV, it missed the refractive index measured below the gap by 3% on average."}, "notes": ["In a magnet one shift for all transitions is crude, and those within an ion's own shell, which colour many such crystals, are missing. Its magnetic order, with its orbitals, has less symmetry than the given structure, and so adds to any difference between polarisations. Domains, or warmth, would average that part out.", "HSE06 can open a false gap in a magnetic chalcogenide, pnictide or intermetallic compound of V, Cr, Fe, Co or Ni that is really a metal, or make a real gap far too wide: in one of our tests three times the measured one.", "The onsets share the error of HSE06's gap. In our tests on 44 magnetic insulators of 3d metals, HSE06 missed the measured gap, mostly an edge of absorption, by 0.7 eV on average, and was usually too wide.", "The remaining notes are on the crystal's structure and ground state.", "r²SCAN can choose the wrong magnetic order, or give one to a crystal that really has none."], "caution": "Some of these results are doubtful; see the notes after them.", "values": {"refractive_index_at_long_wavelengths": 4.04, "electronic_permittivity": 16.3, "refractive_index_at_589_nm": 3.25, "refractive_index_at_589_nm_by_polarisation": {"across c": 3.05, "along c": 3.65}, "birefringence_at_long_wavelengths": 0.671, "birefringence_at_589_nm": 1.033, "abbe_number": null, "onset_of_direct_absorption_at_1_per_μm_eV": 0.62, "onset_above_band_gap_eV": 0.01, "onset_of_direct_absorption_at_10_per_μm_eV": 1.07, "direct_absorption_at_589_nm_per_μm": 32, "efficiency_of_an_ideal_solar_cell_0.5_μm_thick_by_direct_absorption_percent": 19.2}, "structure": {"cell": {"a": 3.255, "c": 14.317}, "sites": [["Cu", "2a", 0, 0, 0], ["V", "2c", "1/3", "2/3", 0.25], ["S", "4e", 0, 0, 0.1497]], "relaxed_in": "r²SCAN", "starting_structure": "a calculated one from the Alexandria database"}, "ground_state": {"method": "r²SCAN", "program": "dft", "energy_above_hull_meV_per_atom": 134, "magnetic_order": "antiferromagnetic"}, "notes_on_the_results": {"notes": ["Every transition is moved up by 0.25 eV, which makes the least direct gap 0.62 eV, as in HSE06. That is also its band gap, to within 0.02 eV.", "The transition across r²SCAN's least direct gap is weak: its Kane energy 2|p|²/m is 0.75 eV, as a mean over polarisations (1.1 across c and 0.00 along c). That is summed over the 2 transitions within about 0.03 eV of the lowest. The first transition at that point whose mean Kane energy is 1 eV or more lies 2.81 eV higher.", "Some polarisation reaches 1 per μm at 0.62 eV, and at 0.93 eV all of them do, a spread of 0.31 eV. By axis, it is first reached at 0.62 eV across c and 0.93 eV along c.", "Up to 8 eV, the mean ε₂, smoothed by 0.1 eV, has peaks of 13 at 1.7 eV and 13 at 3.6 eV.", "Light of 589 nm lies above the direct gap, so the index there is the real part of a complex one, which we haven't tested and which can change fast with the wavelength. The mean index doesn't rise from 656 nm to 486, where it is 3.53 and 3.06, so it has no Abbe number.", "Sunlight (AM1.5G) offers 61.8 mA/cm² above the band gap of 0.61 eV, of which a film 500 nm thick on a mirror, with no reflection at its front, absorbs 60.9. With only the radiative loss of a perfect absorber with that gap, a film's efficiency would be 19.2%.", "The order of its spins splits polarisations that the given structure makes alike, so the spread of the onsets is unsure, and the birefringence may owe something to that order.", "The remaining notes are on the crystal's structure and ground state.", "In its magnetic order, a distortion strains the crystal by up to 0.5% and shifts atoms by up to 0.06 Å, which is averaged out in the structure that is given.", "Calculated moments can open a gap as narrow as this crystal's in one that is really a metal, as r²SCAN's do in TaSe₂, though a real gap may also be wider."]}, "run_times": {"this_property": ["HSE06 single point with band energies, 3 runs (16 atoms, 30 k-points, spin-polarised): from 32 s to 48 s (both of those: bands at 10 k-points) on 16 vCPUs (AMD EPYC), summing to 2.0 min.", "PBEsol+U single point, 3 runs (16 atoms, 15 k-points, spin-polarised): 17 to 23 s each on 4 vCPUs (AMD EPYC), summing to 62 s.", "PBEsol+U search for the lowest filling of the orbitals (16 atoms, 15 k-points, spin-polarised, light settings): 90 s on 4 vCPUs (AMD EPYC).", "PBEsol+U single point (16 atoms, 15 k-points, spin-polarised): 10 s on 4 vCPUs (AMD EPYC).", "r²SCAN single point with independent-particle optics (16 atoms, 140 k-points, 70-point k-mesh for the optics, 162 bands, k·p interpolation between the k-points, spin-polarised): 27 s on 16 vCPUs (AMD EPYC).", "r²SCAN single point with independent-particle optics (16 atoms, 140 k-points, 1 k-point for the optics, 40 empty bands, spin-polarised): 43 s on 16 vCPUs (AMD EPYC).", "Together these used 61 vCPU-minutes."]}}